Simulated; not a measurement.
{"formula": "AlCl3", "space_group": "C2/m", "property": "electronic permittivity and Born charges", "method": {"name": "HSE06 perturbation theory, with the ions held, on the structure from r²SCAN+rVV10", "program": "dft", "known_error": "In our tests of HSE06 on 19 crystals without moments, the electronic permittivity was typically 2% from the measured one, and at worst 35% too low."}, "notes": ["The indices and the reflectance, at normal incidence, hold well below the gap and above the vibrations, and the polarisability is by Clausius and Mossotti's relation. A single permittivity is a mean over directions, and the single index and the reflectance follow from the mean electronic permittivity. The principal indices are listed lowest first, and the birefringence is their spread.", "Tensors have x along a and y in the plane of a and b, and a Born tensor is that of the atom at its site's listed position, with a row for each direction of the field. An element's sites are numbered in the structure's order.", "The structure's stability wasn't tested in HSE06.", "The remaining notes are on the crystal's structure and ground state.", "The gap of a halide in r²SCAN+rVV10 is typically 25 to 35% too narrow, by our tests."], "values": {"electronic_permittivity": 2.97, "refractive_index": 1.72, "principal_refractive_indices": [1.657, 1.755, 1.756], "birefringence": 0.099, "reflectance_below_the_gap": 0.071, "electronic_polarisability_Å3_per_formula_unit": 8.35, "electronic_permittivity_tensor": [[3.08, 0, -0.01], [0, 3.08, 0], [-0.01, 0, 2.75]], "born_charges_e": [{"site": "Al", "mean": 2.9, "tensor": [[3.25, 0, -0.01], [0, 3.25, 0], [-0.01, 0, 2.19]]}, {"site": "Cl1", "mean": -0.96, "tensor": [[-0.68, 0, -0.19], [0, -1.48, 0], [-0.22, 0, -0.72]]}, {"site": "Cl2", "mean": -0.97, "tensor": [[-1.28, -0.34, 0.1], [-0.34, -0.88, -0.17], [0.11, -0.2, -0.73]]}]}, "measured": ["Measured: refractive index 1.56 (at 589 nm)."], "structure": {"cell": {"a": 5.924, "b": 10.254, "c": 6.12, "beta": 108.36}, "sites": [["Al", "4g", 0, 0.1665, 0], ["Cl", "4i", 0.2165, 0, 0.2294], ["Cl", "8j", 0.2478, 0.1783, 0.7727]], "relaxed_in": "r²SCAN+rVV10", "starting_structure": "a measured one from the Crystallography Open Database"}, "ground_state": {"method": "r²SCAN+rVV10", "program": "dft", "energy_above_hull_meV_per_atom": 0, "magnetic_order": "none"}, "notes_on_the_results": {"notes": ["The field's first k-mesh was too coarse, so HSE06's response is from a finer one.", "Light that passes straight through the layers has indices of 1.755 and 1.756, which differ by 0.001."]}, "run_times": {"this_property": ["HSE06 single point (8 atoms, 16 k-points): 8 s on 16 vCPUs (AMD EPYC).", "HSE06 DFPT permittivity and Born charges with their ground state (8 atoms, 16 k-points): 4.3 min on 16 vCPUs (AMD EPYC).", "HSE06 DFPT permittivity and Born charges with their ground state (8 atoms, 63 k-points, 192-point k-mesh for the field's response in a reduced basis, 784-point k-mesh for the sum of the electric susceptibility, 2×2×2 k-mesh for the exact exchange in that response): 52 min on 32 vCPUs (AMD EPYC).", "Together these used 29 vCPU-hours."]}}